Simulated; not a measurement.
{"formula": "Sr5CaS6", "space_group": "C2/m", "property": "effective masses", "method": {"name": "r²SCAN+rVV10 without spin–orbit coupling or phonons, as the bare bands' conductivity masses, averaged over each edge's carriers at 300 K", "program": "The DFT code and BoltzTraP2 26.3.1", "known_error": "In our tests against HSE06 with spin–orbit coupling, r²SCAN's mean masses were 8% off for the electrons of 12 semiconductors and 13% off for the holes of nine, which were mostly too light."}, "notes": ["A carrier's mass is the harmonic mean over directions.", "The distance to the next band is the least at one k-point, among the states within 0.1 eV of the edge.", "Coordinates of k are in the reciprocal axes of the conventional cell.", "The remaining notes are on the crystal's structure and ground state.", "The gap in r²SCAN+rVV10 is typically 20 to 30% too narrow, by our tests."], "structure": {"cell": {"a": 7.303, "b": 12.649, "c": 7.301, "beta": 109.48}, "sites": [["Sr", "2a", 0, 0, 0], ["Sr", "4g", 0, 0.3329, 0], ["Sr", "4h", 0, 0.1665, 0.5], ["Ca", "2d", 0, 0.5, 0.5], ["S", "4i", 0.2562, 0, 0.7451], ["S", "8j", 0.2448, 0.3371, 0.7457]], "relaxed_in": "r²SCAN+rVV10", "starting_structure": "a calculated one from the Alexandria database"}, "values": {"electron_mass_mₑ": 0.42, "electron_masses_by_direction_mₑ": {"at 2° from [10−1]": 0.43, "across that direction": 0.42}, "electron_density_of_states_mass_mₑ": 1.0, "effective_density_of_conduction_states_at_300_K_per_cm3": 2.6e+19, "conduction_bottom_at": "zone-boundary point k = (0, 1, 0)", "distance_to_the_next_conduction_band_eV": 0.62, "hole_mass_mₑ": 0.93, "hole_masses_by_direction_mₑ": {"along b": 0.92, "along c": 0.93, "normal to the bc plane": 0.94}, "hole_density_of_states_mass_mₑ": 2.0, "effective_density_of_valence_states_at_300_K_per_cm3": 7e+19, "valence_top_at": "Γ", "distance_to_the_next_valence_band_eV": 0.0}, "ground_state": {"method": "r²SCAN+rVV10", "program": "dft", "energy_above_hull_meV_per_atom": 10, "magnetic_order": "none"}, "notes_on_the_results": {"notes": ["Three bands meet at the valence top."]}, "run_times": {"this_property": ["r²SCAN+rVV10 single point with band energies, 6 runs (12 atoms, 36 k-points): from 8 s (bands at 63 k-points) to 24 s (bands at 258 k-points) on 16 vCPUs (AMD EPYC), summing to 1.8 min.", "BoltzTraP2, band interpolation and Boltzmann transport (12 atoms, 6 bands, 704 irreducible k-points): 30 s on 4 vCPUs (Intel Xeon).", "Together these used 30 vCPU-minutes."]}}